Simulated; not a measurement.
{"formula": "YSc3O6", "space_group": "Ia-3", "property": "lattice thermal conductivity", "of": {"temperature_K": 600}, "method": {"name": "the phonons' Boltzmann equation with three-phonon, four-phonon and isotope scattering, and wave-like tunnelling between branches, on forces from r²SCAN", "program": "The DFT code, phono3py 4.13 and FourPhonon 1.3, with our own scripts for the force constants", "known_error": "In our test of r²SCAN near 300 K on 44 crystals that are bonded in three dimensions, it lay typically 13% above single crystals' measured values and 50% above polycrystals', and one in ten was off by a factor of 2."}, "notes": ["The conductivity is the ordered model's. Scattering by disorder is left out, so the disordered alloy's may be several times lower, above all where it mixes unlike masses.", "The conductivity is a mean over directions, for the perfect lattice as it is at 0 K, whether or not that survives to this temperature.", "The force constants were fitted to the forces in 36 randomly displaced supercells, with Born charges found by perturbation theory with r²SCAN.", "The strongest bonds set the cubic forces' share, which says little of a loosely held atom.", "The carriers' medians are weighted by the heat that each mode carries, and that of the free path needn't be the product of the other two. These medians follow whichever modes still carry the heat, so more scattering can raise them.", "Branches are counted from the lowest at each wavevector.", "The phonons' mesh has 125 wavevectors, and a listed mode's share of the heat is that of all its equivalent wavevectors together. The modes nearest Γ also stand for the longer waves that the mesh misses, so their shares, and those of the lowest frequencies, depend on the mesh.", "Tunnelling between branches is in the conductivity, and is left out of the shares of the heat and of the medians. Tunnelling isn't calculated again for any figure in grains, with one isotope or without four-phonon scattering.", "The grains' walls are taken to scatter every phonon.", "Wavevectors q are in the reciprocal axes of the conventional cell.", "The remaining notes are on the crystal's structure and ground state.", "The gap in r²SCAN is typically 20 to 30% too narrow, by our tests."], "structure": {"cell": {"a": 10.032}, "sites": [["Y", "8a", 0, 0, 0], ["Sc", "24d", 0.2804, 0, 0.25], ["O", "48e", 0.1022, 0.1484, 0.6318]], "relaxed_in": "r²SCAN", "starting_structure": "an ordered model of a disordered alloy, made by putting other elements into a structure from the Materials Project or the Crystallography Open Database and relaxing it with the learned potential PET-OMat"}, "values": {"conductivity_W_per_m_K": 4.4, "isotopically_pure_conductivity_W_per_m_K": 4.4, "conductivity_in_100_nm_grains_W_per_m_K": 3.3, "lattice_thermal_diffusivity_mm2_per_s": 1.4, "isochoric_heat_capacity_MJ_per_m3_K": 3.06, "heat_carriers": {"median_free_path_nm": 28, "median_speed_km_per_s": 3.9, "median_lifetime_ps": 5.4, "percent_of_heat_capacity_that_carries_half_the_heat": 0.3}, "frequency_below_which_heat_is_carried_cm-1": {"50%": 71, "90%": 157}, "percent_of_heat_by_frequency_cm-1": {"0 to 50": 33, "50 to 100": 39, "100 to 150": 16, "150 to 200": 4, "200 to 250": 2, "250 to 300": 1, "over 300": 4}, "percent_of_heat_by_branch": {"1": 38, "2": 19, "3": 17, "4": 1, "5": 1, "6": 1, "7 to 120": 22}, "modes_that_carry_the_most_heat": [{"branch": 1, "at": "q = (1/5, 1/5, 0)", "equivalent_wavevectors": 12, "frequency_cm-1": 38, "speed_km_per_s": 3.9, "lifetime_ps": 38, "percent_of_heat": 24.3}, {"branch": 3, "at": "q = (1/5, 1/5, 0)", "equivalent_wavevectors": 12, "frequency_cm-1": 76, "speed_km_per_s": 7.7, "lifetime_ps": 5.5, "percent_of_heat": 13.8}, {"branch": 2, "at": "q = (1/5, 1/5, 0)", "equivalent_wavevectors": 12, "frequency_cm-1": 42, "speed_km_per_s": 4.5, "lifetime_ps": 11, "percent_of_heat": 9.0}, {"branch": 1, "at": "q = (2/5, 1/5, 1/5)", "equivalent_wavevectors": 24, "frequency_cm-1": 67, "speed_km_per_s": 3.8, "lifetime_ps": 7.3, "percent_of_heat": 6.8}, {"branch": 2, "at": "q = (2/5, 1/5, 1/5)", "equivalent_wavevectors": 24, "frequency_cm-1": 67, "speed_km_per_s": 3.7, "lifetime_ps": 5.1, "percent_of_heat": 4.3}, {"branch": 7, "at": "q = (2/5, 1/5, 1/5)", "equivalent_wavevectors": 24, "frequency_cm-1": 130, "speed_km_per_s": 5.0, "lifetime_ps": 2.5, "percent_of_heat": 4.0}, {"branch": 3, "at": "q = (2/5, 0, 0)", "equivalent_wavevectors": 6, "frequency_cm-1": 102, "speed_km_per_s": 5.9, "lifetime_ps": 4.9, "percent_of_heat": 3.0}, {"branch": 1, "at": "q = (2/5, 2/5, 0)", "equivalent_wavevectors": 12, "frequency_cm-1": 72, "speed_km_per_s": 3.2, "lifetime_ps": 7.6, "percent_of_heat": 2.3}], "heat_capacity_weighted_anharmonic_linewidth_percent_of_frequency": 3.7, "cubic_forces_at_classical_thermal_displacements_percent_of_harmonic": 19, "four_phonon_percent_of_heat_carrying_phonons_scattering": 5, "tunnelling_percent_of_conductivity": 24}, "ground_state": {"method": "r²SCAN", "program": "dft", "energy_above_hull_meV_per_atom": 33, "magnetic_order": "none"}, "notes_on_the_results": {"notes": ["The conductivity would be 4% higher without four-phonon scattering, and 1% higher in the relaxation-time approximation.", "Our own correction for the longest sound waves, which phono3py's mesh samples poorly, gives 18% of the conductivity.", "A separate calculation of its harmonic spectrum, by frozen waves, found no imaginary mode at its own wavevectors."]}, "run_times": {"this_property": ["Drawing of randomly displaced supercells: 3 s on 4 vCPUs (Intel Xeon).", "r²SCAN single point, 40 runs: from 12 s (200 atoms, 1 k-point) to 52 s (200 atoms, 4 k-points) on 16 vCPUs (AMD EPYC), summing to 18 min.", "r²SCAN DFPT permittivity and Born charges with their ground state (40 atoms, 3×3×3 k-mesh, 3×3×3 k-mesh for the density and further k-points of its own for the field's response): 27 s on 16 vCPUs (AMD EPYC).", "phono3py and FourPhonon, phonon Boltzmann transport with three-phonon scattering and randomly sampled four-phonon processes, after a fit of force constants to given forces (40 atoms, 125 three-phonon q-points): 2.3 min on 16 vCPUs (Intel Xeon).", "Together these used 5.5 vCPU-hours."]}}